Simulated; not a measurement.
{"formula": "YbOsO3", "space_group": "Cmcm", "property": "optical response and colour of a metal", "method": {"name": "r²SCAN", "program": "dft", "known_error": "In our tests on 21 metals, its reflectance near 633 nm missed the measured one by 4 percentage points in the median, but by 19 to 28 in copper, TiN and AuAl₂, and in an earlier test by 38 in VN."}, "notes": ["The spectrum is that of independent particles, without local fields or spin–orbit coupling. The free electrons' damping isn't calculated, but taken as 0.1 eV. The transitions between bands are smeared by 0.1 eV, and their lifetimes, which would smooth peaks and dips, are left out.", "A reflectance is a flat surface's at normal incidence, and the colour is that of its mirror reflection in daylight. They and ε are means over polarisations. The film is free-standing and has that mean ε, and the sunlight is AM1.5G. The sphere is far smaller than the wavelength, and a value for a range is a mean over photon energy. The dip is the lowest clear local minimum from 390 to 750 nm, and its place is only rough.", "These are the figures of the magnetic order that is given, and can change much with that order. The plasma energy and colour can be far off if the moments are false. Correlation, which makes the electrons of a narrow f band heavier, is left out, so the real plasma energies are probably lower. r²SCAN misplaces the f levels of Yb, so the transitions from or to them are unreliable.", "The lowest plasmon is taken as the first energy at which ε₁ rises through zero with an ε₂ under 2, or under 5 if that zero is sharp. The strongest peak of energy loss can lie far higher. Over 8 eV ε₁ often grazes zero, so the plasmon can be many eV wide, and another zero could have counted. Its energy hasn't been tested against measurement.", "The remaining notes are on the crystal's structure and ground state.", "r²SCAN binds trivalent Yb too weakly, by about 0.6 eV for each Yb atom beyond its usual error, and divalent YbCl₂ by 0.4, in our tests against measurement. It also puts Yb's filled 4f levels too high, which narrows the gap of a compound of divalent Yb or closes it.", "The magnetic orders were compared without spin–orbit coupling, which is strong on Os, and can change which is lowest.", "r²SCAN can give a metal moments that are too large, or that the real one lacks, and can choose the wrong order."], "caution": "The crystal's structure or ground state is in some doubt; see the notes after the results.", "values": {"unscreened_plasma_energy_of_free_electrons_eV": 1.29, "polarisation_of_plasmon_and_onset": "along a", "lowest_plasmon_eV": 10.68, "interband_onset_eV": null, "reflectance_percent": {"450 nm": 18, "550 nm": 18, "633 nm": 21, "650 nm": 20}, "permittivity_at_633_nm": {"ε1": 4.3, "ε2": 3.9}, "dip_in_reflectance": {"wavelength_nm": 510, "reflectance_percent": 13}, "interband_ε2": {"0.5 eV": 4.8, "0.75 eV": 4.7, "1 eV": 4.3, "1.25 eV": 3.6, "1.5 eV": 4.6, "2 eV": 3.9, "3 eV": 0.66, "5 eV": 5.1}, "colour_CIELAB": {"L*": 50, "a*": 9, "b*": 2, "C*": 9}, "sunlight_absorbed_by_an_opaque_piece_percent": 78, "daylight_through_a_10_nm_film_percent": 80, "width_of_hyperbolic_range_eV": null, "absorption_of_a_small_sphere_in_water_um2_per_um3": {"400 to 700 nm": 5.3, "700 to 1350 nm": 5.9}, "mean_interband_ε2_from_800_to_2500_nm": 4.3}, "structure": {"cell": {"a": 3.242, "b": 9.586, "c": 7.248}, "sites": [["Yb", "4c", 0, 0.2428, 0.25], ["Os", "4a", 0, 0, 0], ["O", "4c", 0, 0.9139, 0.25], ["O", "8f", 0, 0.3705, 0.5514]], "relaxed_in": "r²SCAN", "starting_structure": "a calculated one from the Alexandria database"}, "ground_state": {"method": "r²SCAN", "program": "dft", "energy_above_hull_meV_per_atom": 171, "magnetic_order": "ferrimagnetic", "kind_of_order_is_decided_in_this_method": false}, "notes_on_the_results": {"notes": ["The free electrons' plasma energy is 1.29 eV (1.8 along a, 0.2 along b and 1.4 along c). The plasmon is given for light polarised along a, where the crystal conducts best. That polarisation's ε₁ first rises through zero at 0.68 eV, but with an ε₂ of 7.2 that is too damped to count as a plasmon. The lowest zero that is sharp, or has little loss, is the plasmon at 10.68 eV.", "Up to 8 eV, the mean ε₂ of the transitions between bands has local peaks of 5.2 at 1.6 eV, 5.3 at 4.7 eV and 8.3 at 7.0 eV. For light polarised along a, the ε₂ of the transitions between bands is already over 1 at 0.3 eV, the lowest energy that is looked at, so no onset is given. But it falls under 1 higher up. Counting only energies below 5 eV, it stays there longest from 2.03 eV, and that stretch ends at 3.29 eV. A clear window, in which it stays under 1 just above the plasmon, is looked for only where the plasmon lies under 5 eV.", "At 633 nm, by axis, ε is 3.9 + 1.3i along a, 4.8 + 1.3i along b and 4.3 + 9.3i along c. Depending on the polarisation, it reflects 12% along a, 15% along b and 35% along c, a contrast of 23 points.", "Between 0.5 and 5 eV, a small sphere of it in water absorbs with its most prominent peak at 2.22 eV, where its cross-section for each volume is 13 μm² per μm³ and ε is 0.01 + 4.4i for the polarisation that absorbs most. By 5 eV that cross-section has risen further, to 27. The sphere's plasmon needs ε₁ near −3.5 and a small ε₂.", "From 7.35 eV to 8 eV, the highest that is looked at, ε₁ is negative for one polarisation and positive for another, and that is the widest of several such stretches. But to count as hyperbolic it has to be larger in size than ε₂ in both, and no such range is 0.05 eV wide. Within that stretch it comes nearest at 7.60 eV, where ε is −1.1 + 7.6i along a, 5.7 + 7.3i along b and 3.4 + 5.1i along c.", "The order of its spins splits polarisations that the structure makes alike, so its contrast between polarisations and any hyperbolic range may owe something to that order, and aren't given as values.", "The remaining notes are on the crystal's structure and ground state.", "The magnetic order is undecided, since the lowest states are too close to rank with confidence.", "With an open 4f shell on Yb, the crystal may really have a gap: in our tests r²SCAN left none in NaYbS₂, to which HSE06 gave 2.2 eV."]}, "run_times": {"this_property": ["r²SCAN single point with independent-particle optics (10 atoms, 800 k-points, 58 empty bands, k·p interpolation between the k-points, spin-polarised): 15 min on 32 vCPUs (Intel Xeon)."]}}